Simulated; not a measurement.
{"formula": "K2BaO2", "space_group": "P-3m1", "property": "spin–orbit splittings at the band edges", "method": {"name": "r²SCAN with spin–orbit coupling", "program": "dft", "known_error": "In our tests on 11 semiconductors with no atom heavier than tellurium, r²SCAN's split-off energies were typically 5% under the measured ones (in Carrier and Wei, arXiv:cond-mat/0403409), while its gaps are usually too narrow, and its spin splittings have had only one test against measurement (Sakano et al., arXiv:1205.3005)."}, "notes": ["The bands, and so the gap, were made self-consistent with spin–orbit coupling, with no atom moved.", "The crystal has an inversion, which with time reversal keeps every level twofold, so no band's spins are split.", "The remaining notes are on the crystal's structure and ground state.", "The gap in r²SCAN+rVV10 is typically 20 to 30% too narrow, by our tests."], "caution": "The crystal's structure or ground state is in some doubt; see the notes after the results.", "values": {"r²SCAN_gap_without_the_coupling_eV": 2.86, "r²SCAN_gap_with_the_coupling_eV": 2.86, "valence_top_at": "M", "conduction_bottom_at": "Γ", "valence_spin_splitting_meV": 0, "valence_spin_splitting_coefficient_α_eV_Å": 0, "conduction_spin_splitting_meV": 0, "conduction_spin_splitting_coefficient_α_eV_Å": 0}, "structure": {"cell": {"a": 4.11, "c": 7.089}, "sites": [["K", "2d", "1/3", "2/3", 0.3613], ["Ba", "1a", 0, 0, 0], ["O", "2d", "1/3", "2/3", 0.7888]], "relaxed_in": "r²SCAN+rVV10", "starting_structure": "a calculated one from the Alexandria database"}, "ground_state": {"method": "r²SCAN+rVV10", "program": "dft", "energy_above_hull_meV_per_atom": 40, "magnetic_order": "none"}, "notes_on_the_results": {"notes": ["Without the coupling, neither edge is a threefold level that lies clear of the other bands, so no split-off energy is given.", "The remaining notes are on the crystal's structure and ground state.", "The crystal's strongest bonds, judged by their lengths, formed layers before its relaxation, and now form a three-dimensional network."]}, "run_times": {"this_property": ["r²SCAN single point, 2 runs (5 atoms): 3 s (144 k-points) and 7 s (450 k-points) on 4 vCPUs.", "r²SCAN single point with band energies, 2 runs (5 atoms, 144 k-points): 6 s (bands at 11 k-points) and 8 s (bands at 70 k-points) on 4 vCPUs (Intel Xeon Platinum 8259CL).", "r²SCAN+SOC single point with band energies (5 atoms, 144 k-points, with a search for the band edges over many further k-points): 5 s on 16 vCPUs (AMD EPYC).", "Together these used 2.9 vCPU-minutes."]}}